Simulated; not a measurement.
{"material": "amorphous SiO₂/largely crystalline HfO₂ with an oxide layer of Tl, at 3.6×10¹⁴ cations/cm²", "family": "thinner and thicker dipole layers between amorphous silica and largely crystalline hafnia", "design": {"dopant": "Tl", "codopant": null, "share": 50, "cations": 4}, "added_cations_1e14_per_cm2": {"Tl": 3.63}, "method": "Learned potentials made this structure. NEP89 quenched the two films, and PET-MAD relaxed them, and then, with every mass set to 25 u, melted the middle of the stack at 5000 K, held it at 3200 K for 4.5 ps, cooled it to 1400 K in 9 ps and then to 100 K, and relaxed it. r²SCAN at 500 eV (PAW, Γ point, dipole correction) then relaxed it for up to 12 steps, towards 0.12 eV/Å. Atoms tagged 0 stayed where the potentials put them, and those tagged 2 moved as one body. The undoped stacks' and crystalline oxides' values were calculated beforehand in the DFT code, with the same PAW files. A threshold shift is the vacuum step of a blank, which is the same stack with a layer of HfO₂, less this stack's. The blank's layer has as many cations as this one. What HSE06 adds to the blank is taken from a blank with eight. No cell was tested for whether bonds still join the silica to the hafnia.", "check_against_measurements": "At this dose the method failed its check. With La, Al and Y, mean shifts from the blank were 0.165 V off, where predicting no shift gives 0.166, though the three came out in the measured order. From the stack with no layer, which wasn't the check's zero, they were 0.05 V off. The measured values were interpolated or scaled from other doses, and the other elements and quantities are unchecked at this one. No measured shift was compared for Tl.", "limits": "There is no silicon channel, gate metal or fixed charge, and the layer was put at the interface by hand. The potentials have no explicit long-range electrostatics. PET-MAD's energies favour large dipoles more than r²SCAN's do, so it probably exaggerates differences between layers. The slab's free faces can set its gap. The melt's height is fixed by an assumed volume for each oxide, which the added thickness mostly repeats.", "note": "This is one small glass. Its step scatters from glass to glass by 0.6 to 1.2 V, depending on the layer, so only the mean of many is a prediction. A state's shares are as the DFT code divides it among the atoms, and another division would give other shares.", "zero_of_the_shifts": "The blank only adds HfO₂ to HfO₂, which should shift nothing, yet its vacuum step lies 0.21 ± 0.05 V from that of the stack with no layer, for an unknown cause. So the zero of these shifts is unsure by about that much, and those from the blank were mostly more negative than the measured ones.", "threshold_shift_of_all_cells_V": {"mean": -0.675, "standard_error": 0.078, "cells": 127, "mean_from_the_stack_with_no_layer": -0.463}, "r2SCAN": {"vacuum_step_hafnia_less_silica_eV": 2.081, "slab_gap_eV": 1.814, "highest_filled_state_shares": {"O": 0.95, "Si": 0.0, "Hf": 0.04, "Tl": 0.0}, "lowest_empty_state_shares": {"O": 0.34, "Si": 0.04, "Hf": 0.0, "Tl": 0.62}, "threshold_shift_V": -3.623, "largest_force_left_eV_per_angstrom": 0.103, "dopants": {"Tl": {"effective_coordination_number": 3.24, "oxygen_bond_angstrom": 2.651, "share_of_its_oxygens_on_Si": 0.69, "share_of_its_oxygens_on_Hf": 0.46}}, "Si_O_Si_bridges": 41, "oxygens_on_one_Si": 14, "O_O_bonds": 0}, "structure_from_the_learned_potentials": {"cell_angstrom": [10.5, 10.5, 28.0], "elements": "O Si Si Si O O O Si O O O O O O O Si O O Si Si O O Si O O Si O O Si O Si O Si O Si O O O Si O O O O O Si Si O O O Si O O O O Si O O Si O O O O O Si O Si O Si Si Si O O O O O Hf O Hf O O Hf Hf Hf Hf Hf O O O Hf O O O O Hf O Hf O O O O O O O O O O O O O Hf O Hf Hf O Hf Hf O O O O Hf Hf O O O Hf O O Hf O Hf Hf Hf O O O Hf O O O O Hf O O Tl Tl O Tl O Tl", "tags": "111010100110101011000100100011101000011111101111011010101000010100111010111121111111212121222221221212221222122122211111211122211122221122122121111111", "positions_angstrom": [[7.942, 6.875, 13.433], [5.96, 8.709, 10.414], [7.156, 6.004, 14.626], [6.634, 8.382, 7.53], [2.128, 9.471, 12.033], [3.826, 2.789, 8.844], [4.92, 9.42, 11.428], [9.465, 2.589, 8.297], [0.504, 2.255, 7.833], [3.981, 9.555, 14.57], [0.16, 8.636, 10.52], [0.215, 10.23, 7.791], [5.082, 7.479, 9.799], [9.564, 5.928, 6.11], [2.567, 8.286, 9.596], [0.152, 10.073, 6.155], [10.107, 4.051, 11.441], [7.468, 3.526, 10.865], [8.408, 1.641, 5.86], [4.251, 2.934, 7.305], [5.741, 6.997, 7.531], [3.444, 6.858, 11.678], [5.97, 5.375, 7.452], [7.142, 5.053, 6.388], [6.62, 5.881, 11.369], [5.689, 0.572, 6.122], [8.088, 7.968, 6.986], [10.138, 7.206, 8.42], [8.937, 2.961, 11.222], [1.436, 5.124, 12.94], [6.338, 4.581, 10.498], [8.391, 1.663, 7.495], [3.536, 4.041, 9.921], [6.766, 9.087, 8.972], [2.854, 0.858, 6.168], [1.548, 0.157, 5.496], [4.211, 0.313, 5.452], [1.42, 0.388, 9.948], [10.286, 7.142, 10.051], [1.256, 5.75, 15.522], [3.394, 5.598, 9.273], [7.206, 8.398, 11.417], [2.168, 3.789, 10.74], [4.683, 4.481, 7.005], [7.736, 6.94, 11.83], [3.571, 7.043, 10.125], [5.525, 9.763, 16.674], [9.381, 2.181, 9.854], [3.076, 2.492, 6.243], [5.024, 4.299, 14.76], [0.934, 6.062, 10.43], [6.43, 4.784, 8.888], [9.014, 6.646, 10.887], [9.149, 4.119, 7.901], [2.25, 5.638, 14.282], [2.651, 0.53, 7.778], [6.741, 6.92, 15.903], [9.586, 7.378, 6.887], [9.504, 0.503, 5.462], [8.792, 3.213, 5.462], [6.974, 1.133, 5.272], [4.848, 4.049, 10.861], [6.045, 9.573, 6.617], [1.613, 9.354, 10.514], [5.433, 1.809, 7.159], [8.686, 4.574, 6.407], [8.689, 2.193, 12.6], [3.984, 9.386, 16.195], [1.044, 4.777, 11.44], [1.196, 0.878, 8.412], [6.699, 2.132, 17.28], [10.424, 8.464, 5.99], [4.852, 2.668, 19.096], [3.162, 0.064, 16.985], [1.508, 2.685, 19.047], [7.708, 2.791, 14.24], [10.215, 1.256, 20.913], [3.176, 4.008, 18.598], [5.367, 7.664, 18.788], [5.519, 4.514, 16.294], [4.874, 1.248, 17.635], [10.133, 3.991, 18.623], [10.092, 8.891, 18.475], [6.627, 9.158, 18.643], [6.715, 5.035, 22.302], [1.176, 5.198, 18.403], [4.966, 8.987, 22.666], [3.264, 2.609, 17.117], [4.966, 7.619, 21.196], [2.877, 7.115, 14.078], [3.211, 3.784, 20.716], [6.715, 6.502, 20.907], [10.218, 3.784, 20.719], [10.214, 5.033, 22.304], [3.213, 1.255, 20.91], [8.723, 1.359, 17.331], [4.962, 3.737, 22.666], [1.468, 8.983, 22.668], [5.232, 5.096, 18.785], [10.214, 6.503, 20.911], [5.354, 0.103, 19.089], [1.467, 3.736, 22.678], [1.464, 0.926, 22.728], [8.465, 0.93, 22.727], [8.387, 1.396, 15.356], [8.461, 6.181, 22.725], [6.722, 3.782, 20.718], [4.966, 0.928, 22.72], [3.306, 5.558, 17.302], [4.966, 2.368, 21.195], [6.722, 9.032, 20.712], [1.486, 1.494, 17.064], [1.464, 7.618, 21.193], [1.464, 6.18, 22.725], [8.466, 7.62, 21.194], [1.662, 6.819, 17.228], [5.734, 5.54, 13.939], [0.148, 8.113, 16.72], [8.513, 2.444, 19.091], [1.258, 7.826, 19.013], [10.215, 10.28, 22.299], [3.63, 8.51, 12.867], [1.208, 1.056, 15.219], [5.703, 2.9, 14.215], [3.217, 6.504, 20.911], [6.717, 10.283, 22.298], [10.217, 9.032, 20.712], [0.062, 0.309, 17.938], [6.744, 3.799, 18.569], [8.402, 7.972, 19.107], [1.464, 2.371, 21.202], [8.467, 2.372, 21.2], [3.214, 10.28, 22.297], [8.47, 3.738, 22.677], [10.269, 2.757, 17.033], [8.37, 4.865, 18.224], [3.214, 5.032, 22.302], [6.719, 1.254, 20.908], [8.178, 9.962, 17.561], [4.967, 6.18, 22.728], [8.468, 8.986, 22.669], [5.104, 6.399, 17.248], [3.214, 9.032, 20.711], [3.543, 7.904, 16.679], [7.203, 9.447, 14.795], [0.142, 9.424, 14.573], [3.424, 4.458, 14.474], [2.63, 1.758, 13.48], [8.059, 4.647, 14.79], [2.672, 6.984, 7.012]]}, "structure_after_r2SCAN": {"cell_angstrom": [10.5, 10.5, 28.0], "elements": "O Si Si Si O O O Si O O O O O O O Si O O Si Si O O Si O O Si O O Si O Si O Si O Si O O O Si O O O O O Si Si O O O Si O O O O Si O O Si O O O O O Si O Si O Si Si Si O O O O O Hf O Hf O O Hf Hf Hf Hf Hf O O O Hf O O O O Hf O Hf O O O O O O O O O O O O O Hf O Hf Hf O Hf Hf O O O O Hf Hf O O O Hf O O Hf O Hf Hf Hf O O O Hf O O O O Hf O O Tl Tl O Tl O Tl", "tags": "111010100110101011000100100011101000011111101111011010101000010100111010111121111111212121222221221212221222122122211111211122211122221122122121111111", "positions_angstrom": [[8.165, 6.783, 13.311], [5.987, 8.705, 10.423], [7.427, 5.91, 14.532], [6.634, 8.382, 7.53], [2.181, 9.442, 12.039], [3.826, 2.789, 8.844], [4.948, 9.419, 11.417], [9.465, 2.589, 8.297], [0.504, 2.255, 7.833], [4.21, 9.539, 14.537], [0.182, 8.612, 10.527], [0.215, 10.23, 7.791], [5.092, 7.498, 9.774], [9.564, 5.928, 6.11], [2.579, 8.266, 9.602], [0.152, 10.073, 6.155], [10.16, 4.036, 11.495], [7.537, 3.591, 10.862], [8.408, 1.641, 5.86], [4.251, 2.934, 7.305], [5.741, 6.997, 7.531], [3.508, 6.844, 11.696], [5.97, 5.375, 7.452], [7.142, 5.053, 6.388], [6.595, 5.939, 11.302], [5.689, 0.572, 6.122], [8.088, 7.968, 6.986], [10.138, 7.206, 8.42], [8.971, 2.971, 11.254], [1.564, 5.1, 12.962], [6.362, 4.588, 10.505], [8.391, 1.663, 7.495], [3.56, 4.039, 9.934], [6.766, 9.087, 8.972], [2.854, 0.858, 6.168], [1.548, 0.157, 5.496], [4.211, 0.313, 5.452], [1.428, 0.365, 9.938], [10.316, 7.119, 10.047], [1.562, 5.59, 15.602], [3.424, 5.598, 9.286], [7.253, 8.396, 11.4], [2.187, 3.779, 10.726], [4.683, 4.481, 7.005], [7.781, 6.922, 11.76], [3.606, 7.035, 10.153], [5.947, 9.785, 16.518], [9.395, 2.207, 9.856], [3.076, 2.492, 6.243], [5.265, 4.265, 14.689], [0.958, 6.052, 10.47], [6.43, 4.784, 8.888], [8.98, 6.598, 10.731], [9.149, 4.119, 7.901], [2.448, 5.567, 14.29], [2.651, 0.53, 7.778], [7.09, 6.888, 15.78], [9.586, 7.378, 6.887], [9.504, 0.503, 5.462], [8.792, 3.213, 5.462], [6.974, 1.133, 5.272], [4.882, 4.025, 10.856], [6.045, 9.573, 6.617], [1.631, 9.341, 10.542], [5.433, 1.809, 7.159], [8.686, 4.574, 6.407], [8.697, 2.159, 12.595], [4.384, 9.388, 16.164], [1.096, 4.761, 11.488], [1.196, 0.878, 8.412], [7.205, 2.22, 17.1], [10.424, 8.464, 5.99], [5.379, 2.644, 19.037], [3.617, 0.059, 17.001], [2.026, 2.648, 18.99], [7.914, 2.684, 14.368], [10.738, 1.227, 20.878], [3.686, 3.978, 18.577], [5.865, 7.675, 18.723], [5.826, 4.555, 16.162], [5.402, 1.261, 17.543], [10.638, 3.958, 18.599], [10.612, 8.883, 18.451], [7.167, 9.12, 18.626], [7.238, 5.006, 22.267], [1.656, 5.176, 18.423], [5.489, 8.958, 22.632], [3.779, 2.619, 17.061], [5.489, 7.59, 21.161], [3.018, 7.079, 14.101], [3.733, 3.756, 20.681], [7.237, 6.474, 20.872], [10.741, 3.755, 20.684], [10.737, 5.005, 22.27], [3.735, 1.226, 20.876], [9.234, 1.332, 17.282], [5.485, 3.709, 22.632], [1.99, 8.955, 22.633], [5.767, 5.08, 18.703], [10.736, 6.474, 20.877], [5.972, 0.137, 18.969], [1.99, 3.708, 22.644], [1.987, 0.898, 22.694], [8.987, 0.901, 22.692], [8.908, 1.314, 15.294], [8.984, 6.153, 22.691], [7.244, 3.754, 20.684], [5.488, 0.899, 22.686], [3.756, 5.551, 17.315], [5.488, 2.34, 21.16], [7.245, 9.003, 20.678], [1.998, 1.508, 17.044], [1.987, 7.59, 21.158], [1.986, 6.151, 22.691], [8.988, 7.592, 21.159], [2.107, 6.784, 17.213], [6.016, 5.448, 13.815], [0.637, 8.11, 16.69], [8.991, 2.39, 19.039], [1.766, 7.806, 18.967], [10.738, 10.252, 22.264], [3.704, 8.501, 12.903], [1.744, 1.119, 15.17], [5.897, 2.804, 14.236], [3.739, 6.475, 20.876], [7.24, 10.255, 22.263], [10.74, 9.004, 20.677], [0.558, 0.291, 17.859], [7.275, 3.782, 18.577], [8.927, 7.958, 19.063], [1.987, 2.342, 21.168], [8.99, 2.344, 21.165], [3.737, 10.251, 22.263], [8.993, 3.709, 22.642], [10.758, 2.732, 16.994], [8.887, 4.843, 18.212], [3.736, 5.004, 22.268], [7.241, 1.226, 20.873], [8.657, 9.936, 17.466], [5.489, 6.152, 22.694], [8.991, 8.958, 22.634], [5.536, 6.398, 17.205], [3.737, 9.003, 20.676], [3.984, 7.892, 16.635], [7.629, 9.384, 14.761], [0.451, 9.599, 14.644], [3.673, 4.431, 14.357], [3.101, 1.729, 13.388], [8.344, 4.565, 14.708], [2.678, 7.165, 7.134]]}, "run_times": ["melt and quench of 2 cells with the learned potential PET-MAD, 64 runs (150 atoms): 1,851 to 4,333 s each on 4 vCPUs (AMD EPYC, Intel Xeon).", "r²SCAN relaxation, 127 runs (150 atoms): 107 to 1,980 s each on 16 vCPUs (AMD EPYC, Intel Xeon).", "HSE06 single point, 4 runs (150 atoms): 478 to 861 s each on 16 vCPUs (AMD EPYC, Intel Xeon)."]}